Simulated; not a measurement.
{"formula": "Cu3NbTe4", "space_group": "P-43m", "property": "second-order optical susceptibility", "method": {"name": "r²SCAN perturbation theory to third order, for the electrons at low frequency with the ions held, on the structure from r²SCAN+rVV10", "program": "The DFT code, with our own scripts for the figures over directions", "known_error": "In our tests on CdTe, ZnGeP₂, GaAs and ZnO, whose gaps in r²SCAN are under 1.5 eV, the largest entries were 1.2, 1.2, 1.35 and 3.2 times those measured with infrared light (ZnO's by Zu et al., arXiv:2304.14532), and a smaller entry was far rougher."}, "notes": ["The response has local fields but no excitons, and keeps r²SCAN's own gap, which is about 1.1 eV on its k-mesh, though a mesh can miss the band edges.", "d is half of χ⁽²⁾, in Voigt's notation with x, y and z along a, b and c. Symmetry, and Kleinman's at low frequency, gives the entries that aren't listed, and all change sign in the inverted crystal.", "A powder's d is Kurtz and Perry's root mean square over orientations, which ignores phase matching. The largest d is a size, without its sign.", "Copper's filled 3d levels lie too high in r²SCAN, which often makes the gap far too narrow, so the electrons' response may be several times too large.", "A direction in square brackets is a lattice vector's.", "The values leave out spin–orbit coupling.", "The remaining notes are on the crystal's structure and ground state.", "r²SCAN+rVV10 puts Cu's and Ag's filled d levels too high, so such a compound's gap is typically 0.6 to 1.1 eV too narrow, and can close."], "structure": {"cell": {"a": 5.906}, "sites": [["Cu", "3c", 0, 0.5, 0.5], ["Nb", "1b", 0.5, 0.5, 0.5], ["Te", "4e", 0.2408, 0.2408, 0.2408]], "relaxed_in": "r²SCAN+rVV10", "starting_structure": "a calculated one from the Materials Project"}, "values": {"powder_d_pm_per_V": 29.8, "largest_d_with_pump_and_harmonic_polarised_alike_pm_per_V": 40.7, "light_polarised_for_that_d": "along [111]", "d_pm_per_V": {"d14": -35.3}, "refractive_index": 3.066, "miller_ratio_pm_per_V": 0.05}, "ground_state": {"method": "r²SCAN+rVV10", "program": "dft", "energy_above_hull_meV_per_atom": 0, "magnetic_order": "none"}, "notes_on_the_results": {"notes": ["Miller's ratio is the powder's d over the cube of the mean linear susceptibility. The run bounds its own numerical error at 0.01 pm/V in an entry of d."]}, "run_times": {"this_property": ["r²SCAN DFPT Raman tensors and χ⁽²⁾ with their ground state (8 atoms, 4×4×4 k-mesh, 7×7×7 k-mesh for the density and further k-points of its own for the field's response): 54 s on 16 vCPUs (AMD EPYC)."]}}